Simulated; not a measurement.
{"molecule": "Co(CO)3(NO)", "what": "The cross section and rate for the ionisation of tricarbonyl(nitrosyl)cobalt by electrons, with its polarisability, in the gas", "formula": "C3CoNO4", "ligands": {"CO": "carbonyl", "NO": "nitrosyl"}, "about": "Each species is calculated as one molecule in vacuum, in its lowest form found. Molecules are chosen to fill series, and some have never been made.", "series": ["The ions of M(CO)3(NO), in the gas", "The ions of Co(CO)ₙ(NO), in the gas"], "method": {"structure": "The lowest form found of the neutral, a singlet, from starts that the learned potential OrbMol-v2 proposed. It was relaxed in ωB97X-D3(BJ), in PySCF.", "cross_section": "The binary-encounter-Bethe (BEB) model of Kim and Rudd (Phys. Rev. A 50, 3954), a formula with no fitted constant, on the binding and kinetic energies of Hartree–Fock orbitals from PySCF 2.15.1. Those are in def2-TZVP. The level with the largest share (82%) of the orbital that ωB97X-D3(BJ)'s ion lacks is moved to ωB97M-V's vertical ionisation energy, as is any that lies above that, and the others keep Hartree–Fock's energies, which are often too deep. The rates depend strongly on those levels, so they're rougher than the peak. It's the total over all the ions that a collision gives, but leaves out excitation followed by autoionisation. Orbitals of like energies are listed together. Atoms beyond Ne have that basis uncontracted, and SBKJC core potentials, after Huo and Kim (Chem. Phys. Lett. 319, 576). Ionisation from those cores is left out.", "on_G₀W₀'s_levels": "The same sum, on ωB97X-D3(BJ)'s orbitals in that basis, with their binding energies from PySCF's G₀W₀ (density-fitted, by analytic continuation), and with no level moved. Each estimates a band of the photoelectron spectrum, without spin–orbit coupling, though beyond about 20 eV a real band often breaks up into satellites. Levels that DFT puts deeper than 40 eV only keep DFT's energies, and are marked so. A level's make-up is Löwdin's, in the free atoms' orbitals. Each spin has levels of its own, which only roughly stand for the ion's multiplets.", "dipole_and_polarisability": "ωB97M-V without its VV10 term, in PySCF, with all electrons in x2c-TZVPPall and diffuse functions. The polarisability is the electronic part alone, from the dipole in small static fields."}, "checks_against_measurements": ["On 1 measured peak cross section of a transition metal's compound, BEB on Hartree–Fock's levels is off by 0.30 Å² (2.0%), but that is too few to judge. BEB on G₀W₀'s levels is off by 9.7%.", "The rates, and the cross sections away from the peak, aren't checked.", "On 23 measured first photoelectron bands of transition metals' compounds (mostly closed shells), G₀W₀ is off by a mean of 0.25 eV (2.6%) and at most 0.7 eV, which passes the limit of 5% that was set beforehand. Their deeper levels aren't checked.", "On 16 measured polarisabilities (of hydrides, halides, three metallocenes and OsO4), ωB97M-V is off by a mean of 0.31 Å³ (3.6%), which passes the limit of 6% that was set beforehand, as do its trends. It had no case like this one, so this counts as unchecked."], "doubts": ["Some of these results are doubtful; see the notes after them."], "vertical_ionisation_energy_eV": {"ωB97M-V": 8.25, "PBE0-D3(BJ)": 8.47, "r²SCAN-D4": 8.84, "B2GP-PLYP-D3(BJ)": 8.23, "CCSD(T)": 8.51}, "Hartree–Fock_orbitals_[binding_eV,kinetic_eV,electrons]": [[7.9, 69.3, 1, "moved to the ionisation energy"], [9.7, 70.7, 2, "moved to the ionisation energy"], [13.5, 80.5, 2], [13.8, 169.5, 2], [14.6, 123.9, 1], [14.9, 97.4, 2], [17.1, 128.4, 2], [17.8, 55.6, 6], [18.4, 54.1, 3], [18.7, 56.9, 3], [18.7, 63.7, 1], [18.7, 115.7, 2], [19.2, 87.4, 1], [19.4, 57.7, 2], [20.0, 88.4, 1], [20.1, 52.8, 1], [20.7, 144.6, 2], [22.7, 84.2, 2], [22.8, 73.2, 3], [23.3, 62.8, 1], [23.5, 81.0, 1], [26.8, 71.9, 1], [39.7, 73.4, 1], [42.0, 78.0, 7], [77.8, 113.4, 3], [86.8, 116.4, 3], [121.7, 60.0, 1], [129.4, 61.0, 1], [310.2, 436.1, 6], [424.9, 601.9, 2], [562.3, 794.4, 8]], "BEB_cross_section_Å²": {"10 eV": 0.318, "12 eV": 0.677, "15 eV": 1.21, "20 eV": 2.55, "30 eV": 6.24, "50 eV": 10.3, "70 eV": 11.9, "100 eV": 12.6, "200 eV": 11.4, "500 eV": 7.49, "1000 eV": 4.77}, "its_peak": {"eV": 106, "Å²": 12.6}, "BEB_rate_coefficient_for_Maxwellian_electrons_m³_per_s": {"kT = 2 eV": {"value": 3.4e-16, "with_the_methods'_highest_and_lowest_ionisation_energies": [2.4e-16, 3.5e-16]}, "kT = 3 eV": {"value": 2.1e-15, "with_the_methods'_highest_and_lowest_ionisation_energies": [1.6e-15, 2.1e-15]}, "kT = 5 eV": {"value": 1.2e-14, "with_the_methods'_highest_and_lowest_ionisation_energies": [1e-14, 1.2e-14]}, "kT = 10 eV": {"value": 6.4e-14, "with_the_methods'_highest_and_lowest_ionisation_energies": [6e-14, 6.4e-14]}}, "on_G₀W₀'s_levels": {"G₀W₀_levels_[binding_eV,kinetic_eV,electrons,make-up]": [[8.4, 93.4, 2, "32% O 2p, 29% N 2p"], [8.6, 148.4, 1, "64% Co 3d"], [9.1, 153.3, 2, "56% Co 3d"], [9.3, 160.2, 3, "72% Co 3d"], [10.2, 184.9, 2, "84% Co 3d"], [15.1, 64.8, 2, "35% C 2s, 25% C 2p"], [15.4, 61.5, 2, "44% O 2p, 22% N 2p"], [15.4, 81.9, 2, "32% O 2p, 24% Co 3d"], [16.3, 68.2, 1, "32% O 2p"], [16.4, 55.8, 13, "62% O 2p, 28% C 2p"], [16.7, 57.0, 2, "54% O 2p, 41% N 2p"], [17.1, 67.5, 1, "47% O 2p"], [17.6, 71.0, 1, "47% O 2p"], [19.4, 72.6, 4, "55% O 2p, 20% O 2s"], [19.7, 62.8, 2, "38% O 2p, 26% C 2s"], [21.1, 73.6, 1, "36% N 2s, 20% O 2s"], [22.5, 75.2, 1, "39% N 2s, 21% O 2s"], [35.5, 78.8, 7, "56% O 2s"], [36.4, 77.7, 1, "48% O 2s, 26% N 2s"], [68.5, 114.0, 3, "99% Co 3p", "DFT's"], [70.5, 114.9, 3, "99% Co 3p", "DFT's"], [107.5, 60.2, 2, "96% Co 3s", "DFT's"], [283.4, 435.4, 6, "99% C 1s", "DFT's"], [396.0, 601.4, 2, "100% N 1s", "DFT's"], [525.7, 793.7, 8, "100% O 1s", "DFT's"]], "BEB_cross_section_Å²": {"10 eV": 0.274, "12 eV": 0.829, "15 eV": 1.6, "20 eV": 3.92, "30 eV": 8.59, "50 eV": 13.3, "70 eV": 15.1, "100 eV": 15.8, "200 eV": 14.1, "500 eV": 9.19, "1000 eV": 5.84}, "its_peak": {"eV": 102, "Å²": 15.8}, "BEB_rate_coefficient_for_Maxwellian_electrons_m³_per_s": {"kT = 2 eV": 3.9e-16, "kT = 3 eV": 2.6e-15, "kT = 5 eV": 1.6e-14, "kT = 10 eV": 8.7e-14}, "agreement": "Its first level, at 8.45 eV, is 2% above ωB97M-V's vertical ionisation energy without its spin–orbit shift. Its peak is 25% above that on Hartree–Fock's levels, and its rate at kT = 3 eV is 29% above theirs."}, "in_ωB97M-V": {"dipole_moment_D": 1.07, "mean_polarisability_Å³": 13.6}, "atoms_in_ωB97X-D3(BJ)_Å": "Co 0.000 0.000 0.000; C 1.438 -0.755 -0.878; O 2.343 -1.195 -1.399; C -1.087 0.504 -1.404; O -1.757 0.848 -2.250; C -0.875 -1.486 0.657; O -1.410 -2.381 1.099; N 0.358 1.199 1.124; O 0.601 2.025 1.899", "notes_on_the_results": {"doubts": ["ωB97M-V's vertical ionisation energy is 0.50 eV (6%) below the measured value that our check had for this molecule. CCSD(T) is within 0.24 eV of it.", "In ωB97M-V, Co(CO)3(NO) is a mixture of spins (⟨S²⟩ is 0.76, against 0.00 for a pure singlet), and no energy is corrected for that.", "In ωB97M-V, Co(CO)3(NO)⁺ at the neutral's structure is a mixture of spins (⟨S²⟩ is 1.25, against 0.75 for a pure doublet), and no energy is corrected for that."]}, "run_times": ["ωB97X-D3(BJ) relaxations of a neutral species, with its vibrations, and its single points in four functionals and with spin–orbit coupling, and its ions at that structure, its Hartree–Fock orbitals and its dipole in small fields, in PySCF (9 atoms): 1,186 s on 8 vCPUs (AMD EPYC).", "ωB97X-D3(BJ) single points of a neutral and its cation, with the neutral's Hartree–Fock orbitals and G0W0 levels, in PySCF (9 atoms): 446 s on 8 vCPUs (AMD EPYC)."]}